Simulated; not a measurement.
{"formula": "La3CoInS7", "space_group": "P6_3", "property": "surface energy and band edges", "of": {"face": "(1 0 -1 1)", "terminations": ["S, with half a plane of S at 0.18 Å and LaS at 1.00 Å beneath it as cut", "half a plane of S, with La at 0.50 Å beneath it as cut"]}, "method": {"name": "r²SCAN on a slab", "program": "dft"}, "notes": ["Those differ slightly, which adds to the error of any difference between the runs, and can by itself fail a check.", "The cut isn't flat, but goes round some atoms.", "The cut breaks 9.1 La–S (2.88 to 3.13 Å), 2.7 Co–S (2.61 to 2.62 Å) and 0.9 In–S (2.40 Å) bonds per nm², for the two new faces together.", "The slab's two sides differ, so its energy and stress are their means, and any pair of numbers is in the order of the terminations.", "The slab is bare and stoichiometric. A learned potential (PET-OMat) chose its cut.", "The remaining notes are on the crystal's structure and ground state.", "r²SCAN can choose the wrong magnetic order, or give one to a crystal that really has none."], "caution": "Some of these results are doubtful; see the notes after them.", "values": {"mean_surface_energy_J_per_m2": null, "ionisation_energy_eV": null, "electron_affinity_eV": null}, "structure": {"cell": {"a": 10.155, "c": 6.353}, "sites": [["La", "6c", 0.1515, 0.3736, 0], ["Co", "2a", 0, 0, 0.1869], ["In", "2b", "1/3", "2/3", 0.5713], ["S", "2b", "1/3", "2/3", 0.193], ["S", "6c", 0.0822, 0.5669, 0.7372], ["S", "6c", 0.0942, 0.2243, 0.4191]], "relaxed_in": "r²SCAN", "starting_structure": "a measured one from the Crystallography Open Database", "slab": {"atoms": 144, "thickness_A": 15.5, "surface_cell": {"a": 11.99, "b": 18.69, "gamma": 79.5}}}, "ground_state": {"method": "r²SCAN", "program": "dft", "energy_above_hull_meV_per_atom": 29, "magnetic_order": "antiferromagnetic"}, "notes_on_the_results": {"notes": ["As cut, the slab has an electric field inside, from a polar cut or from charge that passes between its sides, and it wasn't relaxed. Another termination of this face needn't have one. Such a field tilts a slab's levels, and makes its energy depend on its thickness. So its figures are unreliable, and none is given as a value.", "The remaining notes are on the crystal's structure and ground state.", "In its magnetic order, a distortion shifts atoms by up to 0.02 Å, which is averaged out in the structure that is given.", "Without a U, the gap in r²SCAN of a compound with moments on an open d shell can be several times too narrow."], "on_the_method": {"known_error": "None applies, since it gives no value."}}, "run_times": {"this_property": ["The learned potential PET-OMat, first guess at the structure, which DFT may not use (48 atoms): 14 s on 4 vCPUs (AMD EPYC).", "The learned potential PET-OMat, screening and relaxations of candidate slabs, 6 runs: from 11 s (at most 96 atoms) to 8.2 min (at most 200 atoms, 5 faces) on 16 vCPUs, summing to 23 min.", "r²SCAN relaxation in a fixed cell, 3 runs (12 k-points, spin-polarised, cell with vacuum): from 3.6 min (48 atoms, 6 steps) to 14 min (96 atoms, 5 steps) on 16 vCPUs (AMD EPYC), summing to 22 min.", "r²SCAN relaxation in a fixed cell (96 atoms, 6 k-points, spin-polarised, cell with vacuum, 11 steps): 12 min on 32 vCPUs (AMD EPYC).", "r²SCAN single point, 8 runs (spin-polarised): from 77 s (48 atoms, 30 k-points) to 12 min (96 atoms, 15 k-points, cell with vacuum) on 16 vCPUs (AMD EPYC), summing to 35 min.", "r²SCAN single point, 9 runs (spin-polarised): from 6.3 min (48 atoms, 264 k-points) to 67 min (144 atoms, 24 k-points, cell with vacuum) on 32 vCPUs, summing to 3.1 h.", "r²SCAN relaxation in a fixed cell, with its SCF unconverged (96 atoms, 12 k-points, spin-polarised, cell with vacuum): 3.9 h on 16 vCPUs (AMD EPYC).", "r²SCAN relaxation in a fixed cell (96 atoms, 12 k-points, spin-polarised, cell with vacuum, 5 steps): 2.7 h on 32 vCPUs (AMD EPYC).", "r²SCAN single point (96 atoms, 15 k-points, spin-polarised, cell with vacuum): 4.5 h on 16 vCPUs (AMD EPYC).", "r²SCAN single point with band energies (96 atoms, 15 k-points, bands at 17 k-points, spin-polarised, cell with vacuum): 18 min on 16 vCPUs (AMD EPYC).", "HSE06 single point with band energies (48 atoms, 4 k-points, bands at 2 k-points, spin-polarised): 2.0 min on 32 vCPUs (AMD EPYC).", "r²SCAN single point with band energies, 3 runs (spin-polarised): from 39 s (48 atoms, 6 k-points, bands at 1 k-point) to 19 min (96 atoms, 15 k-points, bands at 14 k-points, cell with vacuum) on 16 vCPUs (AMD EPYC), summing to 21 min.", "r²SCAN single point, 2 runs (48 atoms, spin-polarised): 1.7 min (6 k-points, cell with vacuum) and 2.1 min (36 k-points) on 16 vCPUs (AMD EPYC).", "r²SCAN single point, 2 runs (240 atoms, 4 k-points, spin-polarised, cell with vacuum): 8.9 to 48 min each on 32 vCPUs.", "HSE06 single point (48 atoms, 6 k-points, spin-polarised, cell with vacuum): 10 min on 16 vCPUs (AMD EPYC).", "HSE06 single point, with its SCF unconverged (48 atoms, 6 k-points, spin-polarised, cell with vacuum): 16 min on 16 vCPUs (AMD EPYC).", "HSE06 single point, unfinished (48 atoms, 6 k-points, spin-polarised, cell with vacuum): 20 h on 16 vCPUs (AMD EPYC).", "r²SCAN single point, out of memory (240 atoms, 16 k-points, spin-polarised, cell with vacuum): 20 s on 16 vCPUs (AMD EPYC).", "Together these used 719 vCPU-hours.", "These runs were for 8 cuts of its faces together."]}}